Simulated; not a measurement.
{"formula": "FeTaNbO6", "space_group": "P4_2nm", "property": "orbital make-up of the electronic states", "method": {"name": "r²SCAN+U (U = 2.5 eV on Fe), with Löwdin's projections of the states", "program": "our DFT code", "known_error": "In our tests on eleven compounds of Cr to Ni, VASP's U, which acts on other orbitals than our DFT code's, gave the d states 1 to 9 points more of the valence edge, in one made the lowest empty state another band's, and moved the d states' centre up by up to 0.4 eV and the anion's p down by up to 0.6 in the five where those were compared, while another choice of orbitals often changes a share by 10 to 60% of itself."}, "notes": ["Our DFT code projects the states on free atoms' orbitals, made orthogonal by Löwdin's method, and our own script averages over energy, so counts and shares are approximate.", "A shell's centre is the mean energy of the middle 80% of its filled states, over all its element's atoms, and its marks are the means around their 10% and 90% points. Its count includes its share of the bonds, so a formally empty shell has one too.", "What a shell has below the lowest energy that is counted, as in the 2s bands of N, O and F, is left out, so its count can be short.", "Energies are from the valence-band top, and states are counted down to −12 eV. A shell may have gaps between its marks, so its centre is a mean and needn't be a level. Weight in a distant band can pull a mark far out, and the centre too.", "The U lowers the filled states of the shell that it acts on and raises the empty ones, so these figures depend on its size.", "The shares of the highest filled and the lowest empty state are means over any states that are degenerate with them. Those within 0.3 eV can differ, since a flatter band nearby can outweigh that state.", "The rest of the states lies in shells that aren't named, such as most elements' outer s, or in no orbital, as between the atoms. Most metals' empty p shells aren't projected on, so their neighbours' counts and shares take in part of that weight.", "These states are calculated without spin–orbit coupling, which would split Ta 5d.", "The remaining notes are on the crystal's structure and ground state.", "In our tests on oxides, the gap in r²SCAN with a U missed measured ones by 0.5 eV on average, and was about as often too wide as too narrow.", "r²SCAN+U can choose the wrong magnetic order, or give one to a crystal that really has none."], "caution": "The crystal's structure or ground state is in some doubt; see the notes after the results.", "values": {"filled_shells": {"Fe 3d": {"electrons_per_atom": 6.1, "centre_eV": -3.36, "lower_mark_eV": -6.0, "upper_mark_eV": -0.3}, "Ta 5d": {"electrons_per_atom": 2.3, "centre_eV": -5.31, "lower_mark_eV": -6.8, "upper_mark_eV": -3.0}, "Nb 4d": {"electrons_per_atom": 2.5, "centre_eV": -5.31, "lower_mark_eV": -6.8, "upper_mark_eV": -2.9}, "O 2p": {"electrons_per_atom": 4.9, "centre_eV": -3.97, "lower_mark_eV": -6.4, "upper_mark_eV": -2.0}}, "shares_within_0.3_eV_of_the_valence_band_top_percent": {"Fe 3d": 88, "O 2p": 8, "Nb 4d": 2, "Ta 5d": 1, "the rest": 1}, "shares_within_0.3_eV_of_the_conduction_band_bottom_percent": {"Nb 4d": 54, "Ta 5d": 32, "O 2p": 9, "Fe 3d": 3, "the rest": 2}, "shares_of_the_highest_filled_state_percent": {"Fe 3d": 88, "O 2p": 9, "Nb 4d": 1, "Ta 5d": 1, "the rest": 1}, "shares_of_the_lowest_empty_state_percent": {"Nb 4d": 55, "Ta 5d": 35, "O 2p": 6, "Fe 3d": 3, "the rest": 1}}, "structure": {"cell": {"a": 4.773, "c": 9.19}, "sites": [["Fe", "2a", 0, 0, 0], ["Ta", "2a", 0, 0, 0.3318], ["Nb", "2a", 0, 0, 0.6706], ["O", "4c", 0.1887, 0.1887, 0.5], ["O", "4c", 0.2065, 0.2065, 0.1801], ["O", "4c", 0.2071, 0.2071, 0.821]], "relaxed_in": "r²SCAN+U (U = 2.5 eV on Fe)", "starting_structure": "a calculated one from the Alexandria database"}, "ground_state": {"method": "r²SCAN+U", "program": "our DFT code", "energy_above_hull_meV_per_atom": 12, "magnetic_order": "antiferromagnetic"}, "notes_on_the_results": {"notes": ["The remaining notes are on the crystal's structure and ground state.", "The electrons with a U may settle in several states, and this is the lowest that a search found in this cell."]}, "run_times": {"this_property": ["Our DFT code, r²SCAN+U single point with density of states (36 atoms, 54 k-points, 432-point k-mesh for the density of states, spin-polarised): 7.8 min on 16 vCPUs (AMD EPYC)."]}}